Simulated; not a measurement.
{"formula": "Ca3SnBr8", "space_group": "R-3m", "property": "electric field gradients and quadrupole couplings", "method": {"name": "r²SCAN+rVV10", "program": "dft", "known_error": "In our tests on 74 crystals, 83 quadrupole couplings of various elements lay typically 10% from the measured ones, and within 25% four times in five, though small ones can be far off."}, "notes": ["The gradients are for atoms at rest. Vzz is the tensor's principal value of largest size. A coupling is the size of eQVzz/h, for the isotope's tabulated quadrupole moment Q (Stone, IAEA, INDC(NDS)-0833, 2021). A site's number counts its element's sites in the structure's order.", "Spin–orbit coupling is left out, which can move the gradients at and beside Sn. In our tests it moved some heavy elements' by next to nothing, and Bi's in Bi₂Se₃ by over half.", "The remaining notes are on the crystal's structure and ground state.", "The gap of a halide in r²SCAN+rVV10 is typically 25 to 35% too narrow, by our tests."], "values": {"sites": {"Ca": {"Vzz_1e21_V_per_m2": 0.82, "asymmetry": 0.3, "isotope": "43Ca", "quadrupole_coupling_size_MHz": 0.805, "highest_NQR_line_MHz": 0.171}, "Sn": {"Vzz_1e21_V_per_m2": 2.44, "asymmetry": 0.0}, "Br1": {"Vzz_1e21_V_per_m2": -3.23, "asymmetry": 0.0, "Vzz_axis": "along c", "isotope": "79Br", "quadrupole_coupling_size_MHz": 24.1, "highest_NQR_line_MHz": 12.0}, "Br2": {"Vzz_1e21_V_per_m2": 7.24, "asymmetry": 0.48, "Vzz_axis": "towards a neighbouring Sn", "isotope": "79Br", "quadrupole_coupling_size_MHz": 54.0, "highest_NQR_line_MHz": 28.0}}}, "structure": {"cell": {"a": 8.534, "c": 18.653}, "sites": [["Ca", "9d", 0.5, 0, 0.5], ["Sn", "3b", 0, 0, 0.5], ["Br", "6c", 0, 0, 0.2497], ["Br", "18h", 0.1624, 0.8376, 0.0825]], "relaxed_in": "r²SCAN+rVV10", "starting_structure": "a calculated one from the Alexandria database"}, "ground_state": {"method": "r²SCAN+rVV10", "program": "dft", "energy_above_hull_meV_per_atom": 11, "magnetic_order": "none"}, "notes_on_the_results": {"notes": ["By Löwdin's projections, Br1's p orbital along the axis of Vzz holds 1.85 electrons, and the two across it 1.82 each on average; Br2's p orbital along the axis of Vzz holds 1.75 electrons, and the two across it 1.84 each on average. These counts move charge from anions to cations, so they compare only between sites with like neighbours, and to about 0.03 electron. In our tests an imbalance of under 0.2 electron followed the gradient poorly."]}, "run_times": {"this_property": ["r²SCAN+rVV10 single point with electric field gradients (12 atoms, 98 k-points): 45 s on 4 vCPUs (Intel Xeon).", "r²SCAN+rVV10 single point (12 atoms, 98 k-points): 44 s on 4 vCPUs (Intel Xeon).", "Together these used 5.9 vCPU-minutes."]}}